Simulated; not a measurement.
{"formula": "Ti4VFe3", "space_group": "P4/mmm", "property": "magnetic moments under pressure", "method": {"name": "r²SCAN, from cells of slightly less and more volume with the shape and atoms relaxed, at 0 K", "program": "dft", "known_error": "In our tests of r²SCAN on three strongly magnetic metals, the net moment's fall with pressure was within 12% of the measured one in two of them, but three times too small in YFe₂, and in 29 crystals whose d ln m/d ln V was 1 or more, another meta-GGA found no magnetic order in half, and typically differed by a factor of two in the rest."}, "notes": ["The remaining notes are on the crystal's structure and ground state.", "r²SCAN puts the magnetic metals Cr, Fe and Co too low in energy beside many of their compounds, so one that has been made can seem unstable, most of all where that element is among its competing phases.", "r²SCAN can give a metal moments that are too large, or that the real one lacks, and can choose the wrong order."], "values": {"log_moment_slope_with_log_volume": 2.71, "hydrostatic_bulk_modulus_GPa": 171}, "structure": {"cell": {"a": 2.974, "c": 12.168}, "sites": [["Ti", "2g", 0, 0, 0.1398], ["Ti", "2g", 0, 0, 0.3799], ["V", "1c", 0.5, 0.5, 0], ["Fe", "1d", 0.5, 0.5, 0.5], ["Fe", "2h", 0.5, 0.5, 0.2592]], "relaxed_in": "r²SCAN", "starting_structure": "a calculated one from the Alexandria database"}, "ground_state": {"method": "r²SCAN", "program": "dft", "energy_above_hull_meV_per_atom": 14, "magnetic_order": "antiferromagnetic"}, "notes_on_the_results": {"notes": ["With 2% less and more volume (steps of 0.02 in ln V), and the shape and atoms relaxed, in the same magnetic order, the pressure changes by +3.56 and −3.29 GPa, which is a bulk modulus of 171 GPa. Each 1% of volume changes a by 0.33% and c by 0.33%.", "The integral of the spin density's size, which is 0.36 μB per atom, changes by −5.38% when squeezed and by +5.45% when stretched, so d ln m/d ln V is 2.71."]}, "run_times": {"this_property": ["r²SCAN relaxation in a fixed cell, 5 runs (16 atoms, 392 k-points, spin-polarised): from 27 s (1 step) to 83 s (4 steps) on 16 vCPUs (AMD EPYC), summing to 4.1 min."]}}